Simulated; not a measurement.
{"formula": "C12H10N4O2", "space_group": "P2_1/c", "property": "orbital make-up of the electronic states", "method": {"name": "r²SCAN+rVV10, with Löwdin's projections of the states", "program": "our DFT code", "known_error": "In our tests on 61 crystals, our DFT code and VASP agreed within 0.05 eV on a centre and 1 point on a share nine times in ten, but another choice of orbitals often changes a share by 10 to 60% of itself, and typically moves a centre by 0.1 eV, or by 0.3 for an early metal's d and 0.7 for a metal's p."}, "notes": ["Our DFT code projects the states on free atoms' orbitals, made orthogonal by Löwdin's method, and our own script averages over energy, so counts and shares are approximate.", "A shell's centre is the mean energy of the middle 80% of its filled states, over all its element's atoms, and its marks are the means around their 10% and 90% points. Its count includes its share of the bonds, so a formally empty shell has one too.", "What a shell has below the lowest energy that is counted, as in the 2s bands of N, O and F, is left out, so its count can be short.", "Energies are from the valence-band top, and states are counted down to −12 eV. A shell may have gaps between its marks, so its centre is a mean and needn't be a level. Weight in a distant band can pull a mark far out, and the centre too.", "The shares of the highest filled and the lowest empty state are means over any states that are degenerate with them. Those within 0.3 eV can differ, since a flatter band nearby can outweigh that state.", "The rest of the states lies in shells that aren't named, such as most elements' outer s, or in no orbital, as between the atoms.", "The remaining notes are on the crystal's structure and ground state.", "In a crystal of molecules, the gap in r²SCAN+rVV10 was typically 35 to 45% narrower than by G₀W₀ in our tests."], "caution": "The crystal's structure or ground state is in some doubt; see the notes after the results.", "structure": {"cell": {"a": 3.665, "b": 12.649, "c": 10.913, "beta": 101.64}, "sites": [["C", "4e", 0.0453, 0.0422, 0.4545], ["C", "4e", 0.3002, 0.2343, 0.333], ["C", "4e", 0.318, 0.6195, 0.5071], ["C", "4e", 0.3694, 0.2131, 0.4614], ["C", "4e", 0.4121, 0.6031, 0.6355], ["C", "4e", 0.4296, 0.7119, 0.4582], ["H", "4e", 0.1588, 0.1767, 0.267], ["H", "4e", 0.1636, 0.5606, 0.4456], ["H", "4e", 0.2974, 0.1222, 0.6117], ["H", "4e", 0.3385, 0.531, 0.6789], ["H", "4e", 0.3644, 0.7275, 0.3587], ["O", "4e", 0.0649, 0.534, 0.1588], ["N", "4e", 0.2522, 0.1221, 0.515], ["N", "4e", 0.4035, 0.1752, 0.7869]], "relaxed_in": "r²SCAN+rVV10", "starting_structure": "a measured one from the Crystallography Open Database"}, "values": {"filled_shells": {"C 2p": {"electrons_per_atom": 2.6, "centre_eV": -4.97, "lower_mark_eV": -9.7, "upper_mark_eV": -0.8}, "H 1s": {"electrons_per_atom": 0.7, "centre_eV": -6.03, "lower_mark_eV": -9.9, "upper_mark_eV": -3.0}, "O 2p": {"electrons_per_atom": 4.6, "centre_eV": -3.12, "lower_mark_eV": -6.4, "upper_mark_eV": -0.1}, "N 2p": {"electrons_per_atom": 3.6, "centre_eV": -4.49, "lower_mark_eV": -9.7, "upper_mark_eV": -0.5}}, "shares_within_0.3_eV_of_the_valence_band_top_percent": {"C 2p": 44, "O 2p": 32, "N 2p": 21, "H 1s": 1, "the rest": 3}, "shares_within_0.3_eV_of_the_conduction_band_bottom_percent": {"C 2p": 60, "O 2p": 29, "N 2p": 8, "the rest": 3}, "shares_of_the_highest_filled_state_percent": {"C 2p": 52, "N 2p": 24, "O 2p": 21, "the rest": 2}, "shares_of_the_lowest_empty_state_percent": {"C 2p": 62, "O 2p": 30, "N 2p": 5, "the rest": 3}}, "ground_state": {"method": "r²SCAN+rVV10", "program": "our DFT code", "energy_above_hull_meV_per_atom": 209, "magnetic_order": "none"}, "notes_on_the_results": {"notes": ["The remaining notes are on the crystal's structure and ground state.", "Its volume ends 8% smaller and its cell's a ends 6% shorter than in the measured structure from which it began. The calculation leaves out thermal and zero-point expansion."]}, "run_times": {"this_property": ["Our DFT code, r²SCAN+rVV10 single point with density of states (56 atoms, 63 k-points, 450-point k-mesh for the density of states): 83 s on 16 vCPUs (AMD EPYC)."]}}